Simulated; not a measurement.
{"conductor": "Pt2Al3 (space group P-3m1)", "space_group": "P-3m1 (164)", "atoms_in_the_bare_cut's_repeat": "Al3Pt2", "nominal_thickness_nm_at_r²SCAN's_lattice": 0.21, "series": ["The (01-12) films of Pt2Al3 (space group P-3m1)"], "about": "The ballistic conductance counts the channels that are open along the current, with the atoms at rest. It's the most that this perfect periodic structure could pass, with ideal contacts, and isn't a resistivity: a real line conducts far less once it's longer than a mean free path, and roughness can scatter its surface's states most.", "method": "Plane-wave PAW DFT in VASP, in r²SCAN, PBEsol, RPBE and PBEsol+SOC, at 450 eV, with the datasets Al and Pt, about 15 Å of vacuum and no dipole correction. The structure is r²SCAN's, and in PBEsol and RPBE it's scaled evenly to that method's own bulk volume, without being relaxed again. PBEsol+SOC adds spin–orbit coupling to PBEsol's converged potential, without further self-consistency. The self-consistent run, which gives the work function, has a Gaussian smearing of 0.06 eV, and k-points that span 60 Å or more. In its fixed potential we took the bands and their slopes at 183 k-points in r²SCAN, on a mesh that is 2 times as fine near the Fermi level. Our own script then continued each level linearly across its cell of that mesh, found the chemical potential at 300 K, and averaged the number of open channels over the electrons' energies. The bulk's values are calculated likewise, along the same direction. The nominal thickness is that of a layer that holds the conductor's atoms at the bulk's mean volume for an atom. The excess energy is at 0 K, over as much of the bulk crystal as its atoms make. 1 fΩ m² is 10⁻¹⁵ Ω m², and one quantum is 77.5 µS.", "structure_found_by": "It's a flat cut through the crystal. It keeps r²SCAN's bulk lattice along its plane, in the shortest repeat. PBEsol relaxed all its atoms, both as cut and from a shaken start with no symmetry. The shaken one ended no lower, to within 4 meV, so r²SCAN then relaxed the other. Longer repeats and other packings weren't searched, so it needn't be the lowest form, and a real film might reconstruct or break up. r²SCAN's relaxation has 0.1 eV of smearing, and k-points that span 40 Å or more. With those it also tried a start with parallel moments and one with mixed signs. No moment of 0.1 μB stayed that lowers the cell by 3 meV, so the final runs start with no spin.", "tests": "Our sums gave free electrons' exact conductance within 1% in one, two and three dimensions, but they can miscount at a node or a small gap, usually upwards, unless the mesh there is very fine. Several metals' bulk conductances are within about 1% of those that a second code, our DFT code, gave by another method, and CoSi's and CuAl2's within 3%. A finer mesh moved most tested bulks' by at most about 1%. In seven films, of Cu, Ru, Mo, NiAl, MoP, CoSi and NbAs, a cutoff of 600 eV, 5 Å more vacuum, denser k-points or a finer mesh for the bands moved r²SCAN's conductance by at most 1.1%, its excess energy by 0.4% and its work function by 0.03 eV (0.7%). ", "lab_check": "The conductance hasn't been checked against measurements. The work functions missed our check, on 24 clean faces of ten elements, in films of 1.5 nm or more, against Derry, Kern and Worth's recommended values (as arXiv:1902.07811 quotes them). On average r²SCAN's were 0.28 eV (5.9%) off, PBEsol's 0.20 eV (4.2%) and RPBE's 0.41 eV (8.7%), mostly too low, where our mark was 5%. Their changes between faces were 38 to 43% off, against a mark of 35%, though about 89% had the right sign.", "doubts": ["Some of these results are doubtful; see the notes after them."], "results": {"r²SCAN": {"ballistic_conductance_along": {"[2-1-10]": {"in_quanta_of_2e2_over_h_per_nm_of_width": 3.65, "per_area_of_the_cross_section_per_fOhm_m2": 1.34, "the_bulk's_per_fOhm_m2": 0.484, "over_the_bulk's": 2.77, "quanta_with_the_chemical_potential_shifted_by_eV": {"-0.2": 3.37, "-0.1": 3.52, "+0.1": 3.86, "+0.2": 4.1}, "conductivity_over_the_bulk's_if_all_states_had_one_lifetime": 3.37}, "[01-1-1]": {"in_quanta_of_2e2_over_h_per_nm_of_width": 0.771, "per_area_of_the_cross_section_per_fOhm_m2": 0.283, "the_bulk's_per_fOhm_m2": 0.44, "over_the_bulk's": 0.642, "quanta_with_the_chemical_potential_shifted_by_eV": {"-0.2": 0.503, "-0.1": 0.594, "+0.1": 1.01, "+0.2": 1.36}, "conductivity_over_the_bulk's_if_all_states_had_one_lifetime": 0.331}}, "density_of_states_at_the_chemical_potential_per_eV_and_atom_of_the_conductor": 0.35, "the_bulk's_density_of_states": 0.167, "work_function_eV": 4.77, "excess_energy_eV_per_atom": 1.442, "excess_energy_per_nominal_surface_J_m2": 1.53}, "PBEsol": {"lengths_scaled_by": 0.9989, "ballistic_conductance_along": {"[2-1-10]": {"in_quanta_of_2e2_over_h_per_nm_of_width": 3.64, "per_area_of_the_cross_section_per_fOhm_m2": 1.34, "the_bulk's_per_fOhm_m2": 0.485, "over_the_bulk's": 2.76, "quanta_with_the_chemical_potential_shifted_by_eV": {"-0.2": 3.38, "-0.1": 3.51, "+0.1": 3.84, "+0.2": 4.11}, "conductivity_over_the_bulk's_if_all_states_had_one_lifetime": 3.33}, "[01-1-1]": {"in_quanta_of_2e2_over_h_per_nm_of_width": 0.774, "per_area_of_the_cross_section_per_fOhm_m2": 0.284, "the_bulk's_per_fOhm_m2": 0.446, "over_the_bulk's": 0.637, "quanta_with_the_chemical_potential_shifted_by_eV": {"-0.2": 0.494, "-0.1": 0.585, "+0.1": 1.03, "+0.2": 1.41}, "conductivity_over_the_bulk's_if_all_states_had_one_lifetime": 0.324}}, "density_of_states_at_the_chemical_potential_per_eV_and_atom_of_the_conductor": 0.368, "the_bulk's_density_of_states": 0.176, "work_function_eV": 4.77, "excess_energy_eV_per_atom": 1.472, "excess_energy_per_nominal_surface_J_m2": 1.57}, "RPBE": {"lengths_scaled_by": 1.0132, "ballistic_conductance_along": {"[2-1-10]": {"in_quanta_of_2e2_over_h_per_nm_of_width": 3.66, "per_area_of_the_cross_section_per_fOhm_m2": 1.32, "the_bulk's_per_fOhm_m2": 0.474, "over_the_bulk's": 2.79, "quanta_with_the_chemical_potential_shifted_by_eV": {"-0.2": 3.31, "-0.1": 3.53, "+0.1": 3.81, "+0.2": 4.03}, "conductivity_over_the_bulk's_if_all_states_had_one_lifetime": 3.25}, "[01-1-1]": {"in_quanta_of_2e2_over_h_per_nm_of_width": 0.877, "per_area_of_the_cross_section_per_fOhm_m2": 0.317, "the_bulk's_per_fOhm_m2": 0.434, "over_the_bulk's": 0.73, "quanta_with_the_chemical_potential_shifted_by_eV": {"-0.2": 0.597, "-0.1": 0.686, "+0.1": 1.1, "+0.2": 1.47}, "conductivity_over_the_bulk's_if_all_states_had_one_lifetime": 0.394}}, "density_of_states_at_the_chemical_potential_per_eV_and_atom_of_the_conductor": 0.41, "the_bulk's_density_of_states": 0.181, "work_function_eV": 4.57, "excess_energy_eV_per_atom": 1.169, "excess_energy_per_nominal_surface_J_m2": 1.21}, "PBEsol+SOC": {"lengths_scaled_by": 0.9989, "ballistic_conductance_along": {"[2-1-10]": {"in_quanta_of_2e2_over_h_per_nm_of_width": 1.72, "per_area_of_the_cross_section_per_fOhm_m2": 0.631, "the_bulk's_per_fOhm_m2": 0.478, "over_the_bulk's": 1.32, "quanta_with_the_chemical_potential_shifted_by_eV": {"-0.1": 1.67, "+0.1": 3.09, "+0.2": 4.04}, "conductivity_over_the_bulk's_if_all_states_had_one_lifetime": 1.68}, "[01-1-1]": {"in_quanta_of_2e2_over_h_per_nm_of_width": 0.636, "per_area_of_the_cross_section_per_fOhm_m2": 0.233, "the_bulk's_per_fOhm_m2": 0.427, "over_the_bulk's": 0.547, "quanta_with_the_chemical_potential_shifted_by_eV": {"-0.1": 0.392, "+0.1": 1.08, "+0.2": 1.43}, "conductivity_over_the_bulk's_if_all_states_had_one_lifetime": 0.331}}, "density_of_states_at_the_chemical_potential_per_eV_and_atom_of_the_conductor": 0.252, "the_bulk's_density_of_states": 0.178}}, "agreement_on_the_conductance_per_area": {"[2-1-10]": {"range_across_methods_as_percent_of_their_mean": 61, "it_is": "above the bulk's in every method"}, "[01-1-1]": {"range_across_methods_as_percent_of_their_mean": 30, "it_is": "below the bulk's in every method"}}, "inside_the_film": {"about": "In r²SCAN. The shares of the conductance along [2-1-10] weigh each state by its projections on the atoms' spheres, which favour d orbitals.", "layers": 3, "spacings_of_the_top_layers_in_the_bulk_and_here_A": [[0.083, 0.021], [0.083, 0.021]], "percent_of_the_conductance_by_layer_from_the_top": [["Al", 9.7], ["AlPt2", 80.7], ["Al", 9.7]]}, "structure_in_r²SCAN": {"repeat_A": [[4.2083, 0.0, 0.0], [0.0, 8.9475, 0.0]], "currents'_directions": {"[2-1-10]": [1.0, 0.0, 0.0], "[01-1-1]": [0.0, 1.0, 0.0]}, "atoms_A": [["Al", 2.104, 5.661, 7.579], ["Pt", 4.208, 1.57, 7.615], ["Al", 2.104, 2.969, 7.6], ["Pt", 4.208, 4.368, 7.585], ["Al", 2.104, 0.277, 7.621]]}, "notes_on_the_results": {"doubts": ["As relaxed, this single layer is a row of separate ribbons, rather than a bonded sheet.", "In r²SCAN, PBEsol and RPBE the chemical potential is over 0.05 eV from the self-consistent run's Fermi level, so that run's k-points or smearing may be too coarse, and the work function may be as far off.", "In PBEsol+SOC the conductance changes by over half within 0.1 eV of the chemical potential, so a small error in the levels would move it much."]}, "run_times": ["r²SCAN relaxation of a bulk crystal, in VASP, 2 runs (5 atoms): 61 to 203 s each on 16 vCPUs (AMD EPYC, Intel Xeon).", "r²SCAN bands of a bulk crystal, in VASP (5 atoms): 246 s on 32 vCPUs (AMD EPYC).", "PBEsol relaxation of a bulk crystal, in VASP, 2 runs (5 atoms): 23 to 69 s each on 16 vCPUs (AMD EPYC).", "PBEsol bands of a bulk crystal, in VASP (5 atoms): 150 s on 32 vCPUs (Intel Xeon).", "RPBE relaxation of a bulk crystal, in VASP, 2 runs (5 atoms): 21 to 86 s each on 16 vCPUs (AMD EPYC).", "RPBE bands of a bulk crystal, in VASP (5 atoms): 104 s on 32 vCPUs (AMD EPYC).", "PBEsol bands with spin–orbit coupling of a bulk crystal, in VASP (5 atoms): 819 s on 32 vCPUs (AMD EPYC).", "PBEsol relaxation of a film, in VASP, 2 runs (5 atoms): 67 to 132 s each on 16 vCPUs (AMD EPYC, Intel Xeon).", "r²SCAN relaxation of a film, in VASP (5 atoms): 125 s on 16 vCPUs (AMD EPYC).", "r²SCAN single point of a film, in VASP, 2 runs (5 atoms): 208 to 224 s each on 16 vCPUs (AMD EPYC, Intel Xeon).", "r²SCAN bands of a film, in VASP (5 atoms): 891 s on 16 vCPUs (AMD EPYC).", "r²SCAN single point of a bulk crystal, in VASP (5 atoms): 388 s on 16 vCPUs (Intel Xeon).", "PBEsol bands of a film, in VASP (5 atoms): 377 s on 16 vCPUs (AMD EPYC).", "PBEsol single point of a bulk crystal, in VASP (5 atoms): 263 s on 16 vCPUs (AMD EPYC).", "RPBE bands of a film, in VASP (5 atoms): 327 s on 16 vCPUs (AMD EPYC).", "RPBE single point of a bulk crystal, in VASP (5 atoms): 156 s on 16 vCPUs (AMD EPYC).", "PBEsol bands with spin–orbit coupling of a film, in VASP (5 atoms): 3,243 s on 16 vCPUs (AMD EPYC)."]}